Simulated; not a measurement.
{"material": "ZnO with Sr on 41.7% of the cation sites, stress-free", "series": ["ZnO with 20 X on cation sites, in a cell of 48 formula units, stress-free: the element X changes", "ZnO with n Sr on cation sites, in a cell of 48 formula units, stress-free: the number n changes"], "method": "Plane-wave PAW DFT in our DFT code, with static nuclei, in a neutral periodic cell of 48 formula units, Zn28Sr20O48. Structures were searched with the learned potential PET-MAD, which also proposed the steps, and relaxed on r²SCAN+rVV10's forces at the k-point (¼, ¼, ¼). Values in r²SCAN, PBEsol and LDA are each relaxed again in that functional, on its own lattice, and HSE06's are single points on the r²SCAN+rVV10 structures. Energies, gaps and charges are taken on four k-points that include Γ, after a search for lower electronic states, which also tries spin in the main method, and in the others if the gap is narrow. A gap is between the last filled and the first empty level there, a defect's included. The smooth cutoff is centred at 570 eV. The cell's size and c/a are free, and it keeps its hexagonal or cubic shape. The cations are in one fixed quasi-random arrangement. Coordinations are Hoppe's effective ones, with their weighted bond lengths. Rock salt and zinc blende have a quasi-random arrangement of their own. Two cells' levels are lined up by the mean electrostatic potential at their O atoms. There is no vibrational, surface or interface energy.", "known_errors": ["The checks against measurements give mean differences, for r²SCAN+rVV10 unless another method is named. Our marks were set beforehand. A value's is in brackets, and changes between compositions or stresses have to be within 50% of their size, with 80% going the right way.", "The lattice constant a, against AlScN and GaScN films: 0.8% off on 13 values (mark 1%); the changes are 31% off; 9 of 9 go the right way. This met our marks.", "The ratio c/a, against AlScN, AlBN, GaScN and ZnMgO films: 0.9% off on 20 values (mark 1.5%); the changes are 33% off; 12 of 12 go the right way. This met our marks.", "The HSE06 gap, against AlScN, AlBN, AlYN and ZnMgO films: 12% off on 13 values (mark 10%); the changes are 39% off; 7 of 8 go the right way. This missed our marks.", "The dopant's share past which rock salt is lower than wurtzite, against where it first appears in films: 33% off on 4 values (mark 25%). This missed our marks. It's 49% against 35 to 40% in AlScN, 37% against 58% in ZnMgO, and 19% against 30% in AlCrN.", "Other dopants weren't checked, nor the effects of vacancies or strain.", "VASP's r²SCAN+rVV10 differs by 1% on 7 energies (of 339 meV per formula unit on average).", "In undoped crystals, on 33 energies (of 350 meV per formula unit on average), the differences from the RPA are 3% for r²SCAN+rVV10, 5% for r²SCAN, 9% for PBEsol, 6% for LDA and 4% for HSE06.", "A doped cell's stress-free phases are searched twice, the second time harder. So a lower form may remain.", "Another quasi-random arrangement of the dopants changed 36 energies between phases by 5% on average, and 27 meV per formula unit at most."], "phases": {"wurtzite": {"search": "PET-MAD relaxed 27 starts, of which 0 kept this phase, and r²SCAN+rVV10 refined 2.", "not_found": "In r²SCAN+rVV10 it stayed polar, but distorted past our own limit of 0.40 Å rms. It ended with a mean buckling of 0.44 Å, 2 columns flat, and its atoms 0.62 Å rms sideways from their sites."}, "rock salt": {"search": "PET-MAD relaxed 27 starts, of which 0 kept this phase, and r²SCAN+rVV10 refined 2.", "not_found": "In r²SCAN+rVV10 it distorted past our own limit of 0.40 Å rms. It ended 0.55 Å rms from that lattice's sites."}, "zinc blende": {"search": "PET-MAD relaxed 27 starts, of which 0 kept this phase, and r²SCAN+rVV10 refined 2.", "not_found": "In r²SCAN+rVV10 it distorted past our own limit of 0.40 Å rms. It ended 0.52 Å rms from that lattice's sites."}}, "r²SCAN+rVV10_structure_of_the_wurtzite_start's_end": {"cell_A": [[10.919, 0.0, 0.0], [0.0, 12.608, 0.0], [0.0, 0.0, 10.237]], "fractional_positions": {"Zn": "0.0380 0.0219 0.9655; 0.2077 0.2605 0.9945; 0.0256 0.0432 0.4968; 0.1285 0.2644 0.5098; 0.0007 0.1894 0.7657; 0.1492 0.4220 0.7573; 0.9882 0.6433 0.2604; 0.1890 0.9890 0.2470; 0.9720 0.4780 0.5187; 0.9960 0.6613 0.7497; 0.0825 0.9183 0.7526; 0.2973 0.1813 0.2594; 0.4694 0.4243 0.2730; 0.4342 0.2683 0.4655; 0.5246 0.7517 0.0039; 0.6437 0.8857 0.2294; 0.5603 0.8973 0.7626; 0.7915 0.2521 0.9311; 0.7355 0.9924 0.5021; 0.8451 0.2476 0.5339; 0.6366 0.1506 0.6775; 0.8151 0.4182 0.7380; 0.6322 0.4839 0.9904; 0.9001 0.8978 0.2707; 0.6546 0.4780 0.5103; 0.8252 0.6643 0.5334; 0.6582 0.6384 0.7670; 0.8478 0.8791 0.6930", "Sr": "0.9496 0.1422 0.1989; 0.1390 0.4147 0.2310; 0.9632 0.4921 0.9704; 0.1213 0.7950 0.0320; 0.1123 0.7862 0.4628; 0.3842 0.9850 0.9860; 0.5229 0.2602 0.0331; 0.3812 0.0078 0.4767; 0.2817 0.1234 0.7280; 0.4774 0.3831 0.7230; 0.3190 0.5354 0.9715; 0.3506 0.6985 0.2424; 0.2933 0.5320 0.4996; 0.5478 0.7682 0.4925; 0.3240 0.7577 0.7377; 0.7499 0.0290 0.9449; 0.6214 0.1206 0.2885; 0.7928 0.3695 0.2509; 0.8147 0.7720 0.9717; 0.7118 0.6258 0.2222", "O": "0.0389 0.9660 0.1581; 0.1516 0.2276 0.1716; 0.9825 0.1877 0.4341; 0.1220 0.4136 0.4618; 0.0620 0.0577 0.6808; 0.1411 0.2753 0.7065; 0.9504 0.1531 0.9497; 0.1557 0.4029 0.9660; 0.9350 0.5055 0.2021; 0.1406 0.7145 0.2411; 0.9761 0.6279 0.4598; 0.1682 0.9675 0.4283; 0.9811 0.5010 0.7184; 0.1052 0.7758 0.6976; 0.9939 0.6699 0.9375; 0.1849 0.9565 0.9064; 0.3545 0.0309 0.2207; 0.4593 0.2598 0.2702; 0.2766 0.1900 0.4530; 0.4867 0.4221 0.4757; 0.3999 0.9469 0.7092; 0.4739 0.1973 0.6247; 0.3398 0.1758 0.9441; 0.4801 0.4229 0.9427; 0.3288 0.5091 0.2362; 0.5573 0.7616 0.2070; 0.3344 0.7246 0.4843; 0.5903 0.9458 0.4018; 0.2921 0.5120 0.7323; 0.5442 0.7445 0.7222; 0.3468 0.7371 0.9924; 0.5914 0.8922 0.9573; 0.7676 0.9837 0.1880; 0.7447 0.2120 0.1266; 0.7119 0.1479 0.4990; 0.8132 0.4002 0.4856; 0.7047 0.9721 0.6927; 0.8520 0.2673 0.7234; 0.6430 0.1783 0.8606; 0.7774 0.4045 0.9371; 0.6191 0.4567 0.1855; 0.8710 0.7580 0.2048; 0.6791 0.6234 0.4504; 0.8964 0.9234 0.4713; 0.6649 0.4957 0.7017; 0.8219 0.7242 0.7063; 0.6527 0.6388 0.9661; 0.9235 0.9149 0.8664"}}, "run_times": ["one phase's search with PET-MAD, and its r²SCAN+rVV10 relaxations in our DFT code, 6 runs (96 atoms): 314 to 946 s each on 8 vCPUs (AMD EPYC 9755).", "r²SCAN+rVV10 single points in our DFT code, with a search for lower electronic states and Bader charges (96 atoms): 558 s on 8 vCPUs (AMD EPYC 9755)."]}